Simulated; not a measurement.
{"formula": "V3Rh3Pt2", "space_group": "Pmmm", "property": "electric field gradients and quadrupole couplings", "method": {"name": "r²SCAN", "program": "dft", "known_error": "These runs use the DFT code's usual PAW data, as the ground state did."}, "notes": ["The gradients are for atoms at rest. Vzz is the tensor's principal value of largest size. A coupling is the size of eQVzz/h, for the isotope's tabulated quadrupole moment Q (Stone, IAEA, INDC(NDS)-0833, 2021). A site's number counts its element's sites in the structure's order.", "Spin–orbit coupling is left out, which can move the gradients at and beside Pt. In our tests it moved some heavy elements' by next to nothing, and Bi's in Bi₂Se₃ by over half.", "We haven't compared a gradient at Pt with measurement, so the known error doesn't cover it.", "The gradients are those of the magnetic state, whose order, uneven filling of the orbitals or slight distortion can give a site a gradient or an asymmetry that the structure's symmetry forbids. Where it makes a site's atoms differ, the largest is given. An NQR line leaves out the hyperfine field of that order, which would split it.", "The remaining notes are on the crystal's structure and ground state.", "r²SCAN can give a metal moments that are too large, or that the real one lacks, and can choose the wrong order."], "caution": "Some of these results are doubtful; see the notes after them.", "structure": {"cell": {"a": 3.8, "b": 3.828, "c": 7.647}, "sites": [["V", "1a", 0, 0, 0], ["V", "2r", 0, 0.5, 0.2574], ["Rh", "1c", 0, 0, 0.5], ["Rh", "1f", 0.5, 0.5, 0], ["Rh", "1h", 0.5, 0.5, 0.5], ["Pt", "2s", 0.5, 0, 0.2482]], "relaxed_in": "r²SCAN", "starting_structure": "a calculated one from the Alexandria database"}, "values": {"sites": {"V1": {"Vzz_1e21_V_per_m2": 2.54, "asymmetry": 0.21, "isotope": "51V", "quadrupole_coupling_size_MHz": 3.19, "highest_NQR_line_MHz": 0.68}, "V2": {"Vzz_1e21_V_per_m2": -1.45, "asymmetry": 0.26, "isotope": "51V", "quadrupole_coupling_size_MHz": 1.83, "highest_NQR_line_MHz": 0.388}, "Rh1": {"Vzz_1e21_V_per_m2": 2.18, "asymmetry": 0.0}, "Rh2": {"Vzz_1e21_V_per_m2": 1.67, "asymmetry": 0.84}, "Rh3": {"Vzz_1e21_V_per_m2": 2.53, "asymmetry": 0.6}, "Pt": {"Vzz_1e21_V_per_m2": -4.75, "asymmetry": 0.69, "Vzz_axis": "at 36° to its shortest bond (to Rh)"}}}, "ground_state": {"method": "r²SCAN", "program": "dft", "energy_above_hull_meV_per_atom": 37, "magnetic_order": "antiferromagnetic"}, "notes_on_the_results": {"notes": ["By Löwdin's projections in the DFT code, Pt's d orbitals hold 8.86 electrons, and dxy + dx²−y² − (dxz + dyz)/2 − dz² is 0.00, with z along the axis of Vzz. These counts move charge from anions to cations, so they compare only between sites with like neighbours, and to about 0.03 electron. A positive imbalance makes Vzz more positive, but uneven p orbitals, which aren't counted, often outweigh it.", "The gradient at Pt is what is left of large parts that cancel.", "At V1, V2, Rh1, Rh2 and Rh3, a coarser mesh of k-points may change the gradient by up to a quarter, or by 0.04 × 10²¹ V/m² where it is small.", "Where the asymmetry is near 1, Vzz's sign and axis say little.", "The remaining notes are on the crystal's structure and ground state.", "In its magnetic order, a distortion strains the crystal by up to 0.2% and shifts atoms by up to 0.01 Å, which is averaged out in the structure that is given."]}, "run_times": {"this_property": ["r²SCAN single point with electric field gradients (16 atoms, 864 k-points, spin-polarised): 6.0 min on 16 vCPUs (Intel Xeon).", "r²SCAN single point with electric field gradients on a coarser k-mesh as a check (16 atoms, 405 k-points, spin-polarised): 1.9 min on 16 vCPUs (Intel Xeon).", "r²SCAN single point (16 atoms, 400 k-points, spin-polarised): 69 s on 16 vCPUs (AMD EPYC).", "Together these used 2.4 vCPU-hours."]}}